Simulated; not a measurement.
{"material": "amorphous Ge₈Se₉₂", "family": "infrared chalcogenide glasses", "design": {"base": "Se", "second": "Ge", "second_percent": 8, "third": null, "third_percent": 0, "fourth": null, "fourth_percent": 0}, "nominal_atomic_percent": {"Ge": 8.0, "Se": 92.0}, "method": "One cell of this glass, which learned potentials quenched from the melt and DFT then relaxed. One cell's values scatter about the glass's. The melts were cooled under a load, which was chosen to bring six trial glasses near their measured densities. So fast a quench leaves more disorder than a real glass has, and the composition may really crystallise or unmix. VASP then calculated the cells in r²SCAN+rVV10 at one k-point, without spin. A cell counts as relaxed if no force is over 0.15 eV/Å. A learned potential proposes how the ions follow a strain or a field, and directions in which it slides are pinned. That can leave one cell's modulus a fifth too high. The moduli are Voigt's averages, an upper bound. Neighbours are counted within 0.4 Å of the sum of their covalent radii but not across four-membered rings, and their means are over the atoms. The mean bond length averages each kind of bond's median. The formation energy is from the elements' crystals and molecules, whose runs had their own cutoff and k-meshes, with no correction. The electrons' responses are plain r²SCAN's. The spectrum is of independent electrons on a finer mesh, with the empty bands raised by HSE06's shift. Tauc's line is fitted where α is 100,000 to 400,000 per cm. The index is at 1550 nm, from that spectrum alone. The index leaves out the defects' absorption, below the Tauc gap or under 0.25 eV in r²SCAN. A nearly gapless cell's index can be a fifth from the others'.", "check_against_measurements": {"summary": "Against measurements on chalcogenide films and glasses, this method's mean error, and its root-mean-square error in a change, were: density 3% low and 4% (32 cases, and 1 with no value); Young's modulus 14% low and 20% (32 cases); index 7% high and 11% (18 cases); dielectric constant κ 4% high and 24% (8 cases, and 2 with no value); Tauc gap 22% low and 29% (27 cases). Over amorphous materials of all sorts, they were 1% high and 2% for 50 bond lengths, and 1% high and 13% for 53 coordination numbers. Between like materials the Tauc gap did no better than predicting no change. There were too few cases to judge dielectric constant κ. No formation energy or thermal conductivity was compared.", "properties": {"density": {"bar": "met", "least_change_taken_as_resolved": "10%"}, "Young's modulus": {"bar": "missed, with an error in a change of 20%, against a bar of 13% and 44% for predicting no change", "least_change_taken_as_resolved": "22%"}, "refractive index": {"bar": "missed, with an error in a change of 11%, against a bar of 3.5% and 22% for predicting no change", "least_change_taken_as_resolved": "13%"}, "mean bond length": {"bar": "missed, with an error in a change of 2.7% among films, against a bar of 2% and 22% for predicting no change", "least_change_taken_as_resolved": "4%"}, "mean coordination number": {"bar": "missed, with an error in a change of 13% (15% among films), against a bar of 10% and 69% for predicting no change", "least_change_taken_as_resolved": "17%"}}, "failed": {"Tauc gap, between like materials": "an error in a change of 29%, against a bar of 9% and 24% for predicting no change"}}, "atoms_in_the_cell": {"Ge": 8, "Se": 92}, "density_g_per_cm3": 4.227, "youngs_modulus_gpa": 10.066, "mean_coordination": 2.16, "mean_bond_length_angstrom": 2.361, "formation_energy_ev_per_atom": 0.012, "static_dielectric_constant": 7.666, "refractive_index": 2.577, "tauc_gap_ev": 1.574, "bulk_modulus_gpa": 10.035, "shear_modulus_gpa": 3.776, "electronic_dielectric_constant": 6.562, "hse06_gap_between_levels_at_gamma_ev": 1.812, "failures": [], "structure_from_the_learned_potential": {"cubic_cell_side_angstrom": 14.488, "positions_angstrom": {"Ge": [[9.638, 1.17, 11.657], [2.59, 3.485, 12.412], [9.211, 0.285, 1.772], [3.668, 13.331, 9.806], [2.39, 6.95, 7.334], [3.102, 10.08, 8.508], [7.246, 13.706, 9.857], [3.64, 9.598, 5.118]], "Se": [[11.062, 10.882, 6.948], [11.168, 4.598, 10.275], [8.675, 5.534, 2.36], [9.936, 4.573, 6.287], [13.632, 11.041, 2.599], [14.356, 12.071, 11.321], [10.082, 14.283, 5.693], [13.068, 5.088, 13.844], [11.453, 6.57, 9.152], [1.815, 14.084, 4.995], [10.905, 9.918, 10.611], [8.546, 10.128, 13.553], [4.116, 11.104, 10.372], [4.265, 8.025, 8.298], [3.156, 2.876, 1.425], [10.197, 1.953, 3.186], [6.895, 8.212, 11.076], [5.244, 4.937, 10.742], [2.846, 4.654, 7.193], [7.039, 9.897, 3.89], [2.544, 13.164, 13.35], [1.637, 13.833, 8.631], [3.372, 6.504, 1.47], [10.868, 3.045, 1.21], [1.753, 2.151, 14.178], [13.252, 5.63, 5.628], [9.302, 7.767, 1.874], [0.342, 9.139, 1.883], [7.372, 1.542, 0.86], [7.084, 10.402, 7.728], [0.74, 9.71, 8.613], [7.791, 5.456, 6.243], [5.331, 6.539, 2.709], [14.346, 10.111, 12.615], [9.142, 8.927, 3.896], [3.482, 11.428, 6.603], [0.309, 13.687, 12.968], [9.041, 13.578, 12.661], [2.694, 0.609, 6.944], [1.627, 2.437, 10.52], [3.447, 10.646, 2.994], [2.146, 5.794, 12.779], [14.247, 2.758, 7.582], [4.987, 3.372, 12.445], [12.328, 8.103, 10.791], [5.386, 14.386, 8.542], [4.55, 2.917, 4.458], [5.812, 8.588, 5.494], [4.868, 11.141, 13.921], [7.834, 14.188, 6.453], [6.872, 2.579, 4.337], [8.666, 8.686, 7.691], [13.367, 7.372, 2.334], [6.734, 13.863, 12.207], [14.422, 5.848, 12.083], [14.094, 11.121, 4.877], [4.287, 5.096, 5.261], [8.204, 12.927, 2.862], [11.955, 11.358, 9.074], [0.608, 7.362, 8.836], [12.012, 1.457, 11.768], [8.048, 11.476, 9.681], [12.198, 1.651, 8.037], [7.602, 6.63, 8.286], [3.133, 9.569, 14.333], [1.068, 1.442, 3.833], [11.014, 13.868, 0.414], [8.749, 3.194, 12.652], [1.938, 7.941, 5.196], [5.633, 14.462, 0.617], [12.636, 0.268, 9.843], [13.334, 1.924, 4.664], [13.345, 4.09, 3.811], [8.898, 0.906, 9.422], [10.058, 12.47, 4.215], [1.951, 9.056, 12.38], [4.281, 14.338, 2.586], [8.656, 7.982, 12.612], [3.722, 0.067, 11.857], [5.102, 7.013, 11.916], [13.114, 2.231, 0.945], [5.03, 12.364, 3.56], [7.528, 2.036, 6.515], [12.634, 9.538, 5.856], [6.723, 10.097, 0.506], [0.092, 4.017, 9.514], [8.782, 4.541, 10.745], [12.806, 0.037, 1.731], [6.714, 5.282, 1.176], [2.055, 4.754, 2.303], [11.109, 6.457, 5.327], [12.136, 6.981, 0.366]]}}, "structure_relaxed_by_dft": {"cubic_cell_side_angstrom": 14.553, "positions_angstrom": {"Ge": [[9.702, 1.031, 11.685], [2.452, 3.424, 12.41], [9.343, 0.302, 1.774], [3.745, 13.31, 9.85], [2.429, 7.004, 7.298], [3.232, 10.114, 8.486], [7.272, 13.684, 9.924], [3.845, 9.633, 5.109]], "Se": [[11.075, 10.859, 7.041], [11.286, 4.561, 10.424], [8.128, 5.195, 2.625], [10.157, 4.665, 6.394], [13.984, 11.633, 3.093], [14.478, 12.14, 11.348], [10.174, 14.208, 5.618], [12.908, 5.654, 14.367], [11.659, 6.509, 9.263], [1.912, 14.159, 5.039], [10.964, 9.867, 10.698], [8.613, 9.956, 13.727], [4.204, 11.074, 10.416], [4.347, 8.026, 8.267], [2.953, 3.054, 1.347], [10.24, 1.871, 3.359], [6.792, 8.251, 11.158], [5.068, 5.032, 10.82], [2.792, 4.678, 7.174], [7.242, 9.768, 3.796], [2.632, 13.216, 13.408], [1.677, 13.691, 8.695], [3.078, 6.685, 1.095], [10.644, 3.283, 1.501], [1.565, 2.171, 14.222], [13.51, 5.757, 5.659], [9.233, 7.157, 1.863], [0.455, 9.731, 2.165], [7.478, 1.553, 0.873], [7.143, 10.395, 7.831], [0.848, 9.832, 8.527], [7.978, 5.467, 6.364], [4.971, 6.833, 2.438], [14.448, 10.188, 12.679], [9.228, 8.572, 3.725], [3.679, 11.479, 6.596], [0.382, 13.713, 13.039], [9.075, 13.525, 12.731], [2.595, 0.6, 7.101], [1.591, 2.291, 10.504], [3.741, 10.662, 2.964], [1.759, 5.7, 12.486], [14.186, 2.857, 7.623], [4.861, 3.427, 12.49], [12.459, 8.083, 10.879], [5.429, 14.392, 8.568], [4.503, 2.758, 4.548], [6.002, 8.634, 5.538], [5.041, 11.147, 13.783], [7.918, 14.085, 6.381], [6.843, 2.49, 4.401], [8.765, 8.688, 7.82], [13.26, 8.162, 2.308], [6.772, 13.91, 12.262], [13.969, 5.36, 12.316], [14.335, 11.27, 5.383], [4.078, 4.986, 5.108], [8.418, 12.872, 2.724], [11.928, 11.364, 9.176], [0.644, 7.508, 8.79], [12.107, 1.276, 11.734], [8.056, 11.444, 9.838], [12.151, 1.767, 8.124], [7.711, 6.618, 8.405], [3.22, 9.684, 14.291], [1.206, 1.493, 3.92], [11.147, 14.147, 0.317], [8.85, 3.067, 12.685], [2.094, 8.011, 5.14], [5.731, 14.549, 0.639], [12.679, 0.187, 9.753], [13.509, 2.012, 4.657], [13.497, 4.184, 3.831], [8.939, 0.803, 9.451], [10.279, 12.439, 4.08], [1.914, 9.054, 12.416], [4.434, 14.364, 2.638], [8.6, 7.877, 12.614], [3.751, 0.056, 11.869], [4.999, 7.08, 12.052], [12.925, 2.666, 0.887], [5.257, 12.42, 3.611], [7.599, 1.851, 6.529], [12.765, 9.613, 5.989], [6.699, 10.006, 0.49], [0.271, 4.067, 9.534], [8.89, 4.389, 10.764], [12.957, 0.422, 1.533], [6.246, 5.128, 1.301], [1.825, 4.969, 2.094], [11.356, 6.552, 5.438], [12.4, 7.944, 0.138]]}}, "run_times": ["melt and quench on a learned NEP in LAMMPS, and an anneal on PET-MAD-S 1.6, 6 runs (100 atoms): 702 to 1,463 s each on 4 vCPUs (AMD EPYC, Intel Xeon).", "r²SCAN+rVV10 relaxation in VASP, 6 runs (100 atoms): 547 to 2,781 s each on 16 vCPUs (AMD EPYC, Intel Xeon).", "r²SCAN response to a field in VASP, with no result, 2 runs: 156 to 4,173 s each on 16 vCPUs (AMD EPYC, Intel Xeon).", "r²SCAN+rVV10 elastic constants in VASP, 6 runs (100 atoms): 641 to 1,392 s each on 16 vCPUs (AMD EPYC, Intel Xeon).", "HSE06 levels in VASP, 4 runs (100 atoms): 151 to 530 s each on 16 vCPUs (AMD EPYC, Intel Xeon).", "r²SCAN optical spectrum in VASP, 4 runs (100 atoms): 411 to 711 s each on 16 vCPUs (Intel Xeon).", "r²SCAN response to a field in VASP, 2 runs (100 atoms): 1,929 to 1,934 s each on 16 vCPUs (AMD EPYC, Intel Xeon).", "r²SCAN+rVV10 force constants in VASP, 2 runs (100 atoms): 396 to 436 s each on 16 vCPUs (AMD EPYC, Intel Xeon)."]}